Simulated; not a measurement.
{"formula": "Cd3SiO5", "space_group": "P4/nmm", "property": "point defect", "of": {"defect": "interstitial Cd"}, "method": {"name": "HSE06 supercell at one k-point, with the atoms held where r²SCAN left them after a search in PBEsol, and corrected for its size", "program": "VASP 6.6.1, with our DFT code for the band gap and the permittivities, and pydefect 0.10.1 for the correction"}, "notes": ["Charges from +2 to 0 were calculated, in a supercell of 72 atoms whose images lie 10.0 Å apart. There, at one mean-value k-point, away from Γ, VASP relaxed seven defect structures with PBEsol, and then, with r²SCAN, the best at each charge that the defect held. A relaxation stops, often at its first step in the second functional, once it is predicted to gain under 4 meV more in the first or 8 meV in the second, and that gain is counted. One that runs out of steps may have up to 50 meV left. The size correction (after Kumagai and Oba) uses a static permittivity of 9.4 to 19.2 by axis.", "Only its likeliest places were calculated, so a lower one may have been missed. Only the nearest neighbours are listed, so longer bonds may be left out.", "The remaining notes are on the crystal's structure and ground state.", "The gap of an oxide of Zn, Cd, In or tetravalent Sn in r²SCAN is often half the real one."], "caution": "Some of these results are doubtful; see the notes after them.", "values": {"host_band_gap_eV": 2.52, "stable_charges": [2, 1, 0], "further_charges_may_be_stable": true, "transition_levels": [{"charges": "+2/+1", "above_valence_band_eV": 2.45, "below_conduction_band_eV": 0.07, "kind": "shallow donor"}, {"charges": "+1/0", "above_valence_band_eV": 2.5, "below_conduction_band_eV": 0.02, "kind": "shallow donor"}]}, "structure": {"origin_choice": 2, "cell": {"a": 6.827, "c": 4.997}, "sites": [["Cd", "2c", 0.25, 0.25, 0.4647], ["Cd", "4d", 0, 0, 0], ["Si", "2b", 0.75, 0.25, 0.5], ["O", "2c", 0.25, 0.25, 0.8938], ["O", "8i", 0.25, 0.5607, 0.3008]], "relaxed_in": "r²SCAN", "starting_structure": "a calculated one from the Materials Project"}, "ground_state": {"method": "r²SCAN", "program": "our DFT code", "energy_above_hull_meV_per_atom": 1, "magnetic_order": "none"}, "notes_on_the_results": {"notes": ["VASP then ran HSE06 on three of the defect's structures and on the perfect cell, with the atoms held. Those are the states that were stable in r²SCAN or might become so, and the hybrid hasn't tested any other charge. The valence-band top is the perfect cell's highest level, moved by r²SCAN's step from its k-point to the true top, and the gap of 2.5 eV is HSE06's by our DFT code.", "As the Fermi level rises through the gap, the defect's charge goes from +2 to +1, then 0. (+2/+1) is shallow: no deeper state of its electron was found, and a hydrogen-like model with a calculated band mass of 0.28 free-electron masses binds it by roughly 0.067 eV. (+1/0) is shallow: no deeper state of its electron was found, and a hydrogen-like model with a calculated band mass of 0.28 free-electron masses binds it by roughly 0.017 eV. No negative state was found to be stable in the gap.", "Counting from the valence-band top, the study from r²SCAN's energies, in the same gap, has (+2/+1) shallow, about 0.067 eV from the conduction-band bottom by a hydrogen-like model; (+1/0) shallow, about 0.017 eV from the conduction-band bottom by a hydrogen-like model.", "At a charge of +2, it has 4 O at 2.06 to 2.45 Å, and one Cd atom has moved 1.1 Å away from it.", "No run was made at a negative charge, since the search stops where PBEsol shows no level of the defect's own for more electrons, so such a state isn't ruled out.", "A shallow level's depth isn't the hybrid's own, since the model takes its mass and permittivity from the study in r²SCAN. HSE06 often makes so wide a gap too narrow, by a few tenths of an eV or, in the widest, by over 2 eV, so levels may lie further from one edge or both than is given, and one just inside the true gap may be missed."], "on_the_method": {"known_error": "This sort of defect wasn't checked systematically, but donors' levels deeper than 0.1 eV were 0.3 eV from measured ones on average, and anion vacancies' 0.5 eV."}}, "run_times": {"this_property": ["Our DFT code, r²SCAN single point (18 atoms, 48 k-points): 8 s on 4 vCPUs (Intel Xeon 6975P-C).", "Our DFT code, HSE06 single point with band energies (18 atoms, 54 k-points, bands at 1 k-point): 34 s on 16 vCPUs (AMD EPYC).", "Our DFT code, r²SCAN single point with band energies (18 atoms, 108 k-points, bands at 4 k-points): 18 s on 4 vCPUs (AMD EPYC).", "Our DFT code, r²SCAN DFPT Γ-point phonons, permittivity and Born charges with their ground state (18 atoms, 72 k-points, further k-points of its own for the field's response): 83 s on 16 vCPUs (AMD EPYC).", "pydefect, finite-size charge corrections, 9 runs: 2 to 3 s each on 4 vCPUs, summing to 21 s.", "Its runs, timed or not, include those on the perfect crystal, and the semilocal search for the defect's structures."]}}